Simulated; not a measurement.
{"material": "MoO₃ on GaSe", "family": "stacked monolayers of unlike semiconductors", "design": {"first": "GaSe", "second": "MoO3"}, "what": "The band offsets of one monolayer on another. The barrier for an electron is the second sheet's conduction edge less the first's, and for a hole the first's valence edge less the second's. Where a sheet's two faces are of different elements, the one named last faces the other sheet. A polar sheet's free structure may be given either way up. No sheet's stability was tested. Structures are Cartesian, in Å.", "method": "The programs are VASP 6.6.1 (our patched build r9) and our DFT code, both without spin polarisation. Each free sheet is relaxed in r²SCAN+rVV10 in VASP, within its structure type, after a rough relaxation in PBEsol. Its band edges against the vacuum are from HSE06 in VASP, plus a shift by spin–orbit coupling. Its r²SCAN edges, which are given for comparison, are also VASP's, without the coupling. For GaSe, the spin–orbit shift is from r²SCAN in VASP. For MoO₃, the spin–orbit shift is from r²SCAN in VASP. A slightly strained common cell gives the spacing, the binding and the dipole that joining makes, which is added to the offsets. The stack is relaxed in r²SCAN+rVV10 in VASP, with no dipole correction, and then in our DFT code, with a dipole correction, to forces of 0.03 eV/Å. Its binding and dipole are from single points in r²SCAN+rVV10 in our DFT code, with a dipole correction and without spin–orbit coupling. The common cell stands for a twisted or incommensurate stack, on which the spacing and binding depend. The sheets' mixing of states and screening of each other are left out, as are excitons, and an alloy is one ordered cell. The check against measurements used only VASP, with spin–orbit shifts from r²SCAN, so the steps in our DFT code are untested against measurement.", "check_against_measurements": {"summary": "No barrier for electrons was scored against a measurement in this family. Five between dichalcogenides of Mo, W or Pt were missed by 0.07 eV on average (Baranowski 2017, Li 2021, Catanzaro 2023, Zhao 2024, Zhang 2025). The one that was found for another sheet, from MoS₂ into BN, is converted from two measurements for holes that disagree (Xing 2020, Huberich 2026), and the calculation is 1.3 eV under their mean. The barrier for holes failed its check, mostly through doubtful measurements that it missed by up to 2.8 eV, as from WSe₂ into SnS₂ (Zribi 2019). It was 0.4 to 0.5 eV too small into BN from three dichalcogenides (Ulstrup 2019, Sushko 2020, Magorrian 2022), and 0.4 too large from MoSe₂ into PbI₂ (Xiao 2020). From WS₂ into GaS it is 0.97 eV, against 0.58 for stoichiometric GaS and 0.92 for a sulphur-poor film (Lu 2021). The least change below is a guess from those misses. No binding energy was checked.", "properties": {"barrier for electrons": {"bar": "unchecked", "least_change_taken_as_resolved": "0.6 eV"}}, "failed": {"barrier for holes": "an error in a change of 1.12 eV, against a bar of 0.35 and 1.07 for predicting no change, mostly through three doubtful measurements among nine"}}, "caution": "Some of these results are doubtful; see the notes after them.", "first": {"name": "GaSe", "formula": "GaSe", "structure_type": "like GaSe, with pairs of bonded cations", "edges_against_the_facing_vacuum_eV": {"r2SCAN": {"valence": -6.069, "conduction": -3.491}, "HSE06": {"valence": -6.356, "conduction": -3.353}, "HSE06_with_spin_orbit_shift": {"valence": -6.333, "conduction": -3.35}}, "edges_in_this_cell's_zone": ["0.28 Å⁻¹ from Γ", "Γ"], "gap_eV": 2.983, "least_direct_gap_eV": 3.05, "vacuum_rise_from_far_to_facing_side_eV": 0.0, "before_relaxing": {"symbols": ["Se", "Ga", "Ga", "Se"], "cell": [[3.7268, 0.0, 0.0], [-1.8634, 3.227503, 0.0], [0.0, 0.0, 18.655148]], "positions": [[0.0, 2.151669, 7.0], [0.0, 0.0, 8.107574], [0.0, 0.0, 10.547574], [0.0, 2.151669, 11.655148]]}, "relaxed": {"symbols": ["Se", "Ga", "Ga", "Se"], "cell": [[3.751026, 0.0, 0.0], [-1.875513, 3.248484, 0.0], [0.0, 0.0, 18.760122]], "positions": [[-0.0, 2.165656, 7.0], [-0.0, 0.0, 8.164081], [-0.0, 0.0, 10.596041], [-0.0, 2.165656, 11.760122]]}}, "second": {"name": "MoO3", "formula": "MoO3", "structure_type": "a double layer of distorted octahedra, as in α-MoO₃", "edges_against_the_facing_vacuum_eV": {"r2SCAN": {"valence": -8.872, "conduction": -6.752}, "HSE06": {"valence": -9.577, "conduction": -6.537}, "HSE06_with_spin_orbit_shift": {"valence": -9.576, "conduction": -6.539}}, "edges_in_this_cell's_zone": ["1.18 Å⁻¹ from Γ", "Γ"], "gap_eV": 3.037, "least_direct_gap_eV": 4.009, "vacuum_rise_from_far_to_facing_side_eV": 0.0, "before_relaxing": {"symbols": ["Mo", "O", "Mo", "O", "O", "O", "O", "O"], "cell": [[3.697, 0.0, 0.0], [0.0, 3.962, 0.0], [0.0, 0.0, 20.131664]], "positions": [[2.77275, 0.33677, 8.661814], [0.92425, 0.007528, 9.180178], [0.92425, 3.62523, 11.46985], [2.77275, 2.064598, 8.844766], [2.77275, 3.954472, 10.951486], [2.77275, 0.137878, 7.0], [0.92425, 1.897402, 11.286898], [0.92425, 3.824122, 13.131664]]}, "relaxed": {"symbols": ["Mo", "O", "Mo", "O", "O", "O", "O", "O"], "cell": [[3.667456, 0.0, 0.0], [0.0, 3.869042, 0.0], [0.0, 0.0, 20.28206]], "positions": [[2.750592, 0.274775, 8.664203], [0.916864, -0.008938, 9.208297], [0.916864, 3.594267, 11.617857], [2.750592, 2.016158, 8.907347], [2.750592, 3.877981, 11.073763], [2.750592, 0.137894, 7.0], [0.916864, 1.852884, 11.374713], [0.916864, 3.731148, 13.28206]]}}, "alignment": "type II or III, which this method doesn't settle. In the free sheets the conduction edge of MoO₃ is 0.21 eV below the valence edge of GaSe, and with the dipole it is 0.57 eV above", "barriers_from_first_into_second_eV": {"electron": -2.408, "hole": 2.463}, "stack": {"principal_strains": [[-0.0037, -0.0111], [0.0115, 0.0038]], "spacing_A": 2.933, "rigid_binding_meV_per_A2": 10.03, "rise_of_second_sheet_by_the_dipole_eV": 0.781, "before_relaxing": {"symbols": ["Se", "Ga", "Ga", "Se", "Se", "Ga", "Ga", "Se", "Se", "Ga", "Ga", "Se", "Se", "Ga", "Ga", "Se", "Se", "Ga", "Ga", "Se", "Se", "Ga", "Ga", "Se", "Se", "Ga", "Ga", "Se", "Se", "Ga", "Ga", "Se", "Se", "Ga", "Ga", "Se", "Se", "Ga", "Ga", "Se", "Se", "Ga", "Ga", "Se", "Se", "Ga", "Ga", "Se", "Mo", "O", "Mo", "O", "O", "O", "O", "O", "Mo", "O", "Mo", "O", "O", "O", "O", "O", "Mo", "O", "Mo", "O", "O", "O", "O", "O", "Mo", "O", "Mo", "O", "O", "O", "O", "O", "Mo", "O", "Mo", "O", "O", "O", "O", "O", "Mo", "O", "Mo", "O", "O", "O", "O", "O", "Mo", "O", "Mo", "O", "O", "O", "O", "O", "Mo", "O", "Mo", "O", "O", "O", "O", "O", "Mo", "O", "Mo", "O", "O", "O", "O", "O", "Mo", "O", "Mo", "O", "O", "O", "O", "O"], "cell": [[7.418953, 0.0, 0.0], [1e-06, 19.418193, 0.0], [0.0, 0.0, 28.030182]], "positions": [[3.709476, 2.157577, 7.0], [5.564215, 3.236366, 8.164081], [5.564215, 3.236366, 10.596041], [3.709476, 2.157577, 11.760122], [1.854739, 18.339405, 7.0], [3.709476, -0.0, 8.164081], [3.709476, -0.0, 10.596041], [1.854739, 18.339405, 11.760122], [3.709477, 8.630308, 7.0], [5.564215, 9.709097, 8.164081], [5.564215, 9.709097, 10.596041], [3.709477, 8.630308, 11.760122], [1.854738, 5.393943, 7.0], [3.709477, 6.472731, 8.164081], [3.709477, 6.472731, 10.596041], [1.854738, 5.393943, 11.760122], [0.0, 2.157577, 7.0], [1.854738, 3.236366, 8.164081], [1.854738, 3.236366, 10.596041], [0.0, 2.157577, 11.760122], [5.564215, 18.339405, 7.0], [0.0, 0.0, 8.164081], [0.0, 0.0, 10.596041], [5.564215, 18.339405, 11.760122], [3.709477, 15.103039, 7.0], [5.564215, 16.181828, 8.164081], [5.564215, 16.181828, 10.596041], [3.709477, 15.103039, 11.760122], [1.854739, 11.866674, 7.0], [3.709477, 12.945462, 8.164081], [3.709477, 12.945462, 10.596041], [1.854739, 11.866674, 11.760122], [0.0, 8.630308, 7.0], [1.854738, 9.709097, 8.164081], [1.854738, 9.709097, 10.596041], [0.0, 8.630308, 11.760122], [5.564215, 5.393943, 7.0], [0.0, 6.472731, 8.164081], [0.0, 6.472731, 10.596041], [5.564215, 5.393943, 11.760122], [0.0, 15.103039, 7.0], [1.854739, 16.181828, 8.164081], [1.854739, 16.181828, 10.596041], [0.0, 15.103039, 11.760122], [5.564215, 11.866674, 7.0], [0.0, 12.945462, 8.164081], [0.0, 12.945462, 10.596041], [5.564215, 11.866674, 11.760122], [3.092107, 0.445812, 19.365979], [1.23737, 19.579221, 18.821885], [1.237369, 3.777827, 16.412325], [3.092107, 2.193764, 19.122835], [3.092107, 4.062611, 16.956419], [3.092107, 0.308414, 21.030182], [1.237369, 2.029874, 16.655469], [1.237369, 3.915224, 14.748122], [3.092107, 4.32945, 19.365979], [1.237369, 4.044667, 18.821885], [1.237369, 7.661466, 16.412325], [3.092107, 6.077403, 19.122835], [3.092108, 7.94625, 16.956419], [3.092107, 4.192053, 21.030182], [1.237369, 5.913513, 16.655469], [1.237369, 7.798863, 14.748122], [3.092108, 8.213089, 19.365979], [1.237369, 7.928306, 18.821885], [1.237369, 11.545104, 16.412325], [3.092108, 9.961042, 19.122835], [3.092108, 11.829889, 16.956419], [3.092108, 8.075692, 21.030182], [1.237369, 9.797152, 16.655469], [1.237369, 11.682502, 14.748122], [3.092108, 12.096728, 19.365979], [1.237369, 11.811944, 18.821885], [1.23737, 15.428743, 16.412325], [3.092108, 13.84468, 19.122835], [3.092108, 15.713527, 16.956419], [3.092108, 11.95933, 21.030182], [1.237369, 13.68079, 16.655469], [1.23737, 15.56614, 14.748122], [3.092108, 15.980366, 19.365979], [1.23737, 15.695583, 18.821885], [1.23737, 19.312382, 16.412325], [3.092108, 17.728319, 19.122835], [3.092107, 0.178973, 16.956419], [3.092108, 15.842969, 21.030182], [1.23737, 17.564429, 16.655469], [1.23737, 19.449779, 14.748122], [6.801584, 0.445812, 19.365979], [4.946846, 19.579221, 18.821885], [4.946846, 3.777827, 16.412325], [6.801584, 2.193764, 19.122835], [6.801584, 4.062611, 16.956419], [6.801584, 0.308414, 21.030182], [4.946846, 2.029874, 16.655469], [4.946846, 3.915224, 14.748122], [6.801584, 4.32945, 19.365979], [4.946846, 4.044667, 18.821885], [4.946846, 7.661466, 16.412325], [6.801584, 6.077403, 19.122835], [6.801584, 7.94625, 16.956419], [6.801584, 4.192053, 21.030182], [4.946846, 5.913513, 16.655469], [4.946846, 7.798863, 14.748122], [6.801584, 8.213089, 19.365979], [4.946846, 7.928306, 18.821885], [4.946846, 11.545104, 16.412325], [6.801584, 9.961042, 19.122835], [6.801584, 11.829889, 16.956419], [6.801584, 8.075692, 21.030182], [4.946846, 9.797152, 16.655469], [4.946846, 11.682502, 14.748122], [6.801584, 12.096728, 19.365979], [4.946846, 11.811944, 18.821885], [4.946846, 15.428743, 16.412325], [6.801584, 13.84468, 19.122835], [6.801584, 15.713527, 16.956419], [6.801584, 11.95933, 21.030182], [4.946846, 13.68079, 16.655469], [4.946846, 15.56614, 14.748122], [6.801584, 15.980366, 19.365979], [4.946846, 15.695583, 18.821885], [4.946846, 19.312382, 16.412325], [6.801584, 17.728319, 19.122835], [6.801584, 0.178973, 16.956419], [6.801584, 15.842969, 21.030182], [4.946846, 17.564429, 16.655469], [4.946846, 19.449779, 14.748122]]}, "relaxed": {"symbols": ["Se", "Ga", "Ga", "Se", "Se", "Ga", "Ga", "Se", "Se", "Ga", "Ga", "Se", "Se", "Ga", "Ga", "Se", "Se", "Ga", "Ga", "Se", "Se", "Ga", "Ga", "Se", "Se", "Ga", "Ga", "Se", "Se", "Ga", "Ga", "Se", "Se", "Ga", "Ga", "Se", "Se", "Ga", "Ga", "Se", "Se", "Ga", "Ga", "Se", "Se", "Ga", "Ga", "Se", "Mo", "O", "Mo", "O", "O", "O", "O", "O", "Mo", "O", "Mo", "O", "O", "O", "O", "O", "Mo", "O", "Mo", "O", "O", "O", "O", "O", "Mo", "O", "Mo", "O", "O", "O", "O", "O", "Mo", "O", "Mo", "O", "O", "O", "O", "O", "Mo", "O", "Mo", "O", "O", "O", "O", "O", "Mo", "O", "Mo", "O", "O", "O", "O", "O", "Mo", "O", "Mo", "O", "O", "O", "O", "O", "Mo", "O", "Mo", "O", "O", "O", "O", "O", "Mo", "O", "Mo", "O", "O", "O", "O", "O"], "cell": [[7.418953, 0.0, 0.0], [1e-06, 19.418193, 0.0], [0.0, 0.0, 28.110647]], "positions": [[3.852431, 2.584794, 7.147989], [5.706348, 3.638119, 8.352094], [5.702489, 3.625543, 10.787332], [3.845629, 2.503221, 11.918694], [2.007691, 18.754386, 7.062533], [3.86341, 0.403704, 8.254953], [3.868611, 0.388595, 10.684959], [2.017643, 18.698087, 11.816957], [3.853048, 8.999766, 7.16928], [5.707076, 10.100445, 8.319968], [5.705482, 10.116099, 10.753494], [3.847028, 9.055153, 11.946181], [2.004798, 5.797619, 7.203224], [3.860212, 6.871018, 8.383949], [3.861671, 6.874177, 10.820467], [2.009023, 5.771993, 11.978549], [7.561932, 2.584797, 7.147989], [1.996871, 3.638121, 8.352126], [1.993011, 3.625545, 10.787358], [7.555082, 2.503218, 11.918704], [5.717162, 18.754384, 7.062535], [0.153933, 0.403703, 8.254954], [0.159135, 0.388596, 10.684966], [5.727113, 18.698082, 11.816955], [3.849993, 15.483297, 7.027953], [5.703557, 16.578434, 8.190484], [5.698143, 16.57429, 10.617558], [3.838724, 15.506855, 11.785352], [2.008728, 12.222337, 7.082255], [3.86447, 13.336943, 8.220052], [3.868979, 13.349598, 10.648105], [2.019283, 12.305136, 11.842578], [7.562527, 8.999769, 7.169278], [1.9976, 10.100446, 8.31997], [1.996006, 10.116099, 10.753497], [7.556504, 9.05515, 11.94618], [5.714272, 5.797633, 7.203217], [0.150739, 6.87102, 8.38395], [0.152194, 6.874178, 10.820469], [5.718502, 5.771987, 11.978544], [7.559468, 15.483297, 7.027952], [1.99408, 16.578436, 8.190474], [1.988662, 16.57429, 10.61756], [7.548192, 15.506851, 11.785351], [5.718201, 12.222336, 7.082254], [0.154995, 13.336943, 8.220054], [0.159497, 13.349592, 10.648108], [5.72876, 12.305133, 11.842579], [2.989148, 0.212982, 19.368026], [1.137651, -0.06484, 18.844774], [1.162206, 3.550349, 16.480659], [3.000507, 1.950138, 19.142669], [3.012182, 3.809443, 17.004576], [2.986168, 0.052208, 21.02576], [1.149214, 1.806961, 16.708699], [1.180366, 3.70247, 14.816953], [3.01123, 4.098068, 19.368064], [1.154696, 3.820861, 18.846538], [1.155819, 7.430077, 16.474799], [3.006969, 5.835116, 19.136711], [3.007847, 7.687665, 16.997953], [3.012552, 3.94439, 21.026327], [1.151781, 5.685774, 16.700248], [1.164159, 7.578697, 14.810725], [3.007781, 7.979272, 19.365472], [1.152007, 7.702113, 18.843735], [1.124892, 11.305142, 16.474728], [3.001813, 9.717086, 19.133912], [2.988141, 11.568225, 16.995601], [3.008834, 7.826501, 21.023731], [1.145715, 9.562252, 16.709206], [1.094724, 11.433492, 14.810036], [2.98954, 11.861569, 19.362303], [1.137875, 11.585735, 18.8403], [1.178114, 15.192498, 16.472963], [3.002388, 13.598775, 19.128127], [3.022444, 15.453446, 16.997317], [2.986725, 11.71004, 21.020701], [1.151203, 13.446406, 16.686446], [1.219201, 15.345837, 14.810719], [3.020551, 15.745121, 19.359641], [1.161921, 15.469113, 18.835578], [1.12361, 19.084735, 16.485553], [3.006034, 17.482778, 19.134987], [2.987257, -0.076427, 17.010743], [3.024226, 15.585198, 21.017292], [1.147618, 17.337065, 16.684961], [1.087409, -0.155598, 14.825495], [6.698625, 0.212982, 19.368025], [4.847127, -0.064839, 18.844772], [4.871683, 3.550349, 16.480657], [6.709983, 1.950138, 19.142665], [6.721657, 3.809442, 17.004575], [6.695646, 0.052207, 21.025758], [4.858691, 1.806961, 16.708697], [4.889843, 3.70247, 14.81695], [6.720706, 4.098068, 19.368065], [4.864173, 3.82086, 18.846537], [4.865296, 7.430077, 16.474798], [6.716445, 5.835115, 19.136711], [6.717324, 7.687666, 16.997953], [6.722028, 3.94439, 21.026328], [4.861258, 5.685773, 16.700247], [4.873636, 7.578698, 14.810724], [6.717258, 7.979271, 19.365473], [4.861483, 7.702113, 18.843733], [4.834369, 11.305142, 16.474728], [6.711289, 9.717086, 19.133914], [6.697618, 11.568225, 16.9956], [6.71831, 7.826501, 21.023733], [4.855191, 9.562253, 16.709205], [4.804201, 11.433493, 14.810036], [6.699016, 11.86157, 19.362304], [4.847352, 11.585735, 18.840297], [4.887591, 15.192497, 16.472962], [6.711865, 13.598775, 19.12813], [6.73192, 15.453446, 16.997318], [6.696201, 11.71004, 21.020702], [4.86068, 13.446405, 16.686446], [4.928679, 15.345836, 14.810718], [6.730027, 15.745121, 19.359642], [4.871397, 15.469113, 18.835579], [4.833086, 19.084735, 16.485553], [6.71551, 17.482779, 19.134987], [6.696733, -0.076427, 17.010743], [6.733702, 15.585199, 21.017294], [4.857095, 17.337066, 16.684961], [4.796885, -0.155598, 14.825495]]}}, "notes_on_the_results": {"warnings": ["Whatever its alignment is said to be, the junction has next to no gap, by HSE06's or r²SCAN's edges or at the k-points of the strained stack. Electrons can then cross between the sheets, which the stack's coarse k-mesh counts badly, so the dipole, the barriers and the type of alignment are unreliable.", "MoO₃ isn't polar when free, but distorts in the stack. By our DFT code's single point on that sheet alone, the vacuum level then falls by 0.05 eV across it (2% of the smaller gap), from the first sheet's side to the second's. The dipole and the barriers leave that step out."]}, "run_times": ["relaxation in r²SCAN+rVV10, in our DFT code (128 atoms): 743 s on 16 vCPUs (Intel Xeon).", "single point in r²SCAN+rVV10, in our DFT code, 3 runs (48 to 128 atoms): 28 to 123 s each on 16 vCPUs (AMD EPYC, Intel Xeon)."]}